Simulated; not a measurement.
{"formula": "Tl3Pr2DyTe6", "space_group": "C2/m", "property": "relaxed structure and formation energy", "method": {"name": "r²SCAN+rVV10", "program": "our DFT code"}, "notes": ["A learned potential took the relaxation's first steps, and DFT finished it. No distortion of lower symmetry was looked for, except any that an order of spins or orbitals brings, so the crystal may be unstable against one.", "The values with spin–orbit coupling rest on a further run, with no atom moved. All the others leave it out. In our tests on six compounds, our DFT code and VASP differed by 0.01 eV per atom on average in the coupling's effect on the formation energy.", "The hull is built from a list of measured and predicted phases of these elements, in the same method. Most of those were relaxed by a learned potential and then loosely by DFT, which in a few left the potential's cell as it was.", "A label such as Tl1 counts that element's sites, in the structure's order.", "The formation energy is relative to hcp Tl, double hcp Pr, hcp Dy (taken without spin, though weak 5d moments would lower that metal by about 20 meV per atom in r²SCAN with 4f frozen) and trigonal Te.", "Our list of phases has no other structure of this formula, so none was compared.", "Pr and Dy are calculated as trivalent, with their 4f electrons held in the core, so those moments and levels are left out. Their PAW files are pslibrary's, regenerated with an added f projector that was set by agreement with VASP.", "Holding 4f in the core leaves false steps in formation energy from one lanthanide to the next. The energy above the hull mostly cancels these steps. A frozen 4f shell overstates the lanthanides' contraction. In our r²SCAN tests against measured cells, insulators' volumes were typically 2% too large with Pr or Nd and 1 to 2% too small with Dy to Tm, against 0.5% too large with Y, La or Lu.", "Without spin–orbit coupling, a narrow gap in r²SCAN+rVV10 of a compound of Sb, Te, Hg or Tl can be too wide as well as too narrow.", "With spin–orbit coupling a gap in r²SCAN+rVV10 is usually too narrow, so it needn't be nearer the real one than the gap without.", "Its values with spin–orbit coupling are our DFT code's without it, plus the changes that VASP finds in r²SCAN, since our DFT code can't add it with our PAW files that hold 4f electrons in the core."], "values": {"formation_energy_eV_per_atom": -1.245, "energy_above_hull_meV_per_atom": 3, "band_gap_eV": 0.72, "gap_is_direct": false, "least_direct_gap_eV": 1.48, "density_g_per_cm3": 7.1, "volume_Å3_per_atom": 35.54, "magnetic_order_without_4f_moments": "none", "formation_energy_with_spin_orbit_eV_per_atom": -1.207, "band_gap_with_spin_orbit_eV": 0.61, "least_direct_gap_with_spin_orbit_eV": 1.28, "dimensions_of_bonding": 3, "is_polar": false, "nearest_neighbours_Å": {"Dy–Te": 3.09, "Pr–Te": 3.19, "Tl–Te": 3.42}, "neighbours": {"Tl1": "6 Te (4 at 3.42 and 2 at 3.49 Å) [TlTe₆ octahedron, angles 80 to 100°]", "Tl2": "6 Te (2 at 3.42, 2 at 3.43 and 2 at 3.47 Å) [TlTe₆ octahedron, angles 79 to 99°]", "Pr": "6 Te (4 at 3.19 and 2 at 3.20 Å) [PrTe₆ octahedron]", "Dy": "6 Te (4 at 3.09 and 2 at 3.11 Å) [DyTe₆ octahedron]", "Te1": "1 Dy at 3.11 Å, 2 Pr at 3.20 Å and 3 Tl (2 at 3.43 and 1 at 3.49 Å)", "Te2": "1 Dy at 3.09 Å, 2 Pr at 3.19 Å and 3 Tl (2 at 3.42 and 1 at 3.47 Å)"}, "lowest_mixture_of_other_formulas": [{"formula": "TlPrTe2", "space_group": "R-3m", "share_of_atoms": 0.667, "formation_energy_eV_per_atom": -1.254, "structure_is_from": "the Materials Project"}, {"formula": "TlDyTe2", "space_group": "R-3m", "share_of_atoms": 0.333, "formation_energy_eV_per_atom": -1.236, "structure_is_from": "the Materials Project"}], "energy_above_that_mixture_meV_per_atom": 3}, "structure": {"cell": {"a": 7.811, "b": 13.525, "c": 8.483, "beta": 107.87}, "sites": [["Tl", "2a", 0, 0, 0], ["Tl", "4g", 0, 0.3301, 0], ["Pr", "4h", 0, 0.1661, 0.5], ["Dy", "2d", 0, 0.5, 0.5], ["Te", "4i", 0.2513, 0, 0.7239], ["Te", "8j", 0.2353, 0.3382, 0.7208]], "relaxed_in": "r²SCAN+rVV10", "before_relaxation": {"source": "a calculated one from the Alexandria database", "space_group": "C2/m", "cell": {"a": 7.885, "b": 13.654, "c": 8.59, "beta": 107.82}, "sites": [["Tl", "2a", 0, 0, 0], ["Tl", "4g", 0, 0.3306, 0], ["Pr", "4h", 0, 0.1663, 0.5], ["Dy", "2d", 0, 0.5, 0.5], ["Te", "4i", 0.2497, 0, 0.7206], ["Te", "8j", 0.2347, 0.3379, 0.7182]]}}, "notes_on_the_results": {"notes": ["Through its 6 Te, each Tl shares edges with 6 Tl, 4 Pr and 2 Dy, and corners with 4 Pr and 2 Dy. Through its 6 Te, Pr shares edges with 6 Tl, 3 Pr and 3 Dy, and corners with 6 Tl. Through its 6 Te, Dy shares edges with 6 Tl and 6 Pr, and corners with 6 Tl.", "No moments survive from a start with parallel spins.", "The band gap is indirect, from the zone-boundary point k = (0, 0, 0.5) to the zone-boundary point k = (0.5, 0.5, −0.5). The least direct gap lies at the zone-boundary point k = (0, 0, 0.5). Here k is in the reciprocal axes of the conventional cell.", "In VASP's r²SCAN, the gap with spin–orbit coupling is 0.65 eV, against 0.76 eV without it. Its band edges weren't searched for again with spin–orbit coupling, so its gap with that may be too wide."], "on_the_method": {"known_error": "On compounds with a large volume per atom in our tests, it missed measured formation enthalpies by 0.06 eV per atom and volumes by 1.7% on average. Its competing phases and elements may have used any of our builds. Put on one zero, their energies agreed within 0.13 meV per atom in nine of ten, but about one magnetic run in fifty ended in another state."}}, "run_times": {"relaxation_and_ground_state": ["The learned potential PET-OMat, first guess at the structure, which DFT may not use (12 atoms): 9 s on 4 vCPUs (Intel Xeon).", "Our DFT code, r²SCAN+rVV10 single point (12 atoms, 3×3×3 k-mesh, spin-polarised): 41 s on 4 vCPUs (Intel Xeon).", "Our DFT code, r²SCAN+rVV10 relaxation, 2 runs (12 atoms): 14 s (3×3×3 k-mesh, 5 steps) and 16 s (100 k-points, 2 steps) on 16 vCPUs (Intel Xeon).", "Our DFT code, r²SCAN+rVV10 single point with band energies, 2 runs (12 atoms, 63 k-points): 12 s (bands at 25 k-points) and 28 s (bands at 85 k-points) on 16 vCPUs (Intel Xeon)."]}}